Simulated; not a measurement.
{"material": "amorphous Co₈₁P₁₉", "nominal_atomic_percent": {"Co": 81.0, "P": 19.0}, "how_its_cells_were_made": "The learned potential PET-OMat-S 1.0 cooled 4 melts of about 100 atoms (starting temperature 1500 to 1700 K) at 16 to 19 K/ps, with its pressure corrected to DFT's, to 45% of their starting temperature, and then to 300 K in a few ps. VASP, in r²SCAN at one k-point, with collinear spin from a ferromagnetic start, then relaxed each glass's atoms and volume at 0 K. So fast a quench leaves more disorder than a real glass has, and the composition may really crystallise or unmix.", "cell": "Number 2 of 4. One cell's values scatter about the glass's.", "atoms_in_the_cell": {"Co": 81, "P": 19}, "structure": {"method": "A learned potential's quench, relaxed in r²SCAN by VASP.", "cubic_cell_side_angstrom": 10.297, "positions_angstrom": {"Co": [[2.71, 3.13, 9.71], [6.45, 1.77, 2.22], [5.25, 7.95, 9.82], [1.37, 9.65, 0.38], [10.25, 3.43, 2.38], [3.31, 1.76, 5.14], [7.48, 5.36, 4.67], [5.11, 3.88, 5.02], [5.24, 8.6, 2.55], [9.21, 7.91, 1.59], [6.39, 10.03, 0.51], [9.6, 1.61, 4.31], [5.43, 6.45, 3.97], [1.08, 2.14, 8.06], [5.84, 2.33, 6.73], [6.31, 5.61, 9.55], [7.46, 7.41, 3.26], [2.4, 0.27, 6.73], [9.01, 7.89, 7.22], [9.41, 6.86, 4.83], [2.89, 4.03, 5.93], [3.92, 5.71, 9.6], [6.4, 8.73, 7.44], [8.94, 9.38, 4.57], [1.05, 2.29, 5.77], [10.13, 5.72, 0.97], [0.97, 5.66, 3.18], [2.77, 1.31, 1.22], [1.21, 10.3, 4.7], [6.64, 0.94, 8.51], [3.48, 4.85, 3.42], [2.43, 9.59, 2.64], [2.47, 8.3, 5.74], [2.79, 0.58, 9.07], [7.06, 6.25, 7.28], [5.84, 4.3, 2.89], [9.92, 0.23, 6.79], [2.87, 6.46, 7.39], [4.9, 0.18, 6.6], [4.32, 4.07, 1.09], [6.37, 9.25, 4.7], [9.76, 4.1, 4.7], [1.49, 5.64, 9.42], [2.24, 3.47, 1.91], [2.55, 5.73, 1.27], [4.16, 2.52, 2.97], [4.89, 1.72, 0.1], [7.8, 7.85, 9.48], [1.25, 7.64, 1.57], [1.24, 8.7, 7.88], [8.95, 3.51, 0.19], [5.25, 6.24, 1.53], [1.17, 4.42, 7.43], [8.9, 1.52, 1.96], [0.85, 8.08, 3.79], [3.89, 9.72, 4.49], [7.73, 9.64, 2.37], [6.56, 3.64, 0.65], [8.94, 5.76, 9.08], [0.53, 1.69, 0.52], [3.68, 8.77, 7.85], [9.06, 9.96, 0.26], [7.37, 2.88, 4.67], [3.15, 7.32, 3.6], [7.24, 3.51, 8.48], [4.77, 7.83, 5.84], [9.21, 5.22, 6.72], [8.88, 2.61, 6.51], [3.88, 9.66, 0.61], [4.95, 4.68, 7.42], [7.74, 5.78, 1.1], [5.51, 1.33, 4.56], [10.26, 7.68, 9.78], [8.03, 3.79, 2.61], [1.32, 6.03, 5.51], [9.04, 1.49, 8.84], [2.59, 7.76, 9.7], [1.5, 1.63, 3.18], [3.51, 2.42, 7.5], [7.48, 0.62, 6.18], [0.05, 9.97, 2.38]], "P": [[7.39, 7.53, 5.55], [4.96, 3.6, 9.25], [0.53, 6.57, 7.69], [3.56, 7.7, 1.39], [8.25, 9.74, 8.24], [0.27, 8.59, 5.87], [6.85, 7.87, 1.15], [9.05, 5.73, 2.97], [1.64, 3.7, 4.11], [0.84, 3.92, 0.29], [3.7, 5.94, 5.37], [4.95, 10.09, 9.03], [0.52, 0.22, 8.91], [4.7, 0.44, 2.34], [6.94, 4.23, 6.41], [7.49, 1.69, 0.16], [5.04, 6.85, 7.99], [9.58, 3.58, 8.35], [7.6, 0.81, 3.92]]}}, "density": {"method": "The volume that VASP's r²SCAN gave after the learned potential's quench.", "known_error": "Against 31 measured amorphous metals it was 3% high on average, and its root-mean-square error in a change was 9%.", "g_per_cm3": 8.16}}